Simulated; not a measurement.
{"formula": "Ca9Bi3N2", "space_group": "P-3m1", "property": "surface energy and work function", "of": {"face": "(1 0 -1 0)", "termination": "half a plane of CaBi, with 2 Ca at 1.04 Å beneath it as cut"}, "method": {"name": "r²SCAN+rVV10 on a slab", "program": "dft", "known_error": "In our r²SCAN tests, work functions were 0.2 eV too low on average and up to 0.7 (37 faces of 16 crystals), and five elements' mean surface energies within 21% of measurement; compounds' are untested."}, "notes": ["The surface stress is rough: in our test on one face of a metal, it went from 0.8 to 1.9 N/m with the mesh and the thickness.", "The cut leaves half of one plane on each side, and a face that ends in a whole plane can have very different values.", "The cut breaks 16.8 Ca–Bi (3.47 to 3.50 Å) and 1.7 Ca–N (2.46 Å) bonds per nm², for the two new faces together.", "The slab is bare and stoichiometric. A learned potential (PET-OMat) chose its cut and starting positions, from which r²SCAN+rVV10 relaxed it. A reconstruction may have been missed, and no other thickness was tried.", "The values leave out spin–orbit coupling."], "values": {"surface_energy_J_per_m2": 0.76, "work_function_eV": 2.98, "tensile_surface_stress_averaged_over_directions_N_per_m": 0.5, "outer_atoms_move_out_from_slab_middle_A": {"Ca": -0.27, "Bi": -0.2}}, "structure": {"cell": {"a": 6.964, "c": 8.534}, "sites": [["Ca", "3e", 0.5, 0, 0], ["Ca", "6i", 0.1731, 0.8269, 0.3241], ["Bi", "1a", 0, 0, 0], ["Bi", "2d", "1/3", "2/3", 0.6644], ["N", "2d", "1/3", "2/3", 0.1666]], "relaxed_in": "r²SCAN+rVV10", "starting_structure": "a calculated one from the Alexandria database", "slab": {"atoms": 56, "thickness_A": 12.1, "surface_cell": {"a": 6.96, "b": 17.07, "gamma": 90.0}}}, "ground_state": {"method": "r²SCAN+rVV10", "program": "dft", "energy_above_hull_meV_per_atom": 33, "magnetic_order": "none"}, "notes_on_the_results": {"notes": ["Another cut of this face gives 0.78 J/m², as the mean of its two sides."]}, "run_times": {"this_property": ["The learned potential PET-OMat, first guess at the structure, which DFT may not use (14 atoms): 13 s on 4 vCPUs (AMD EPYC).", "The learned potential PET-OMat, screening and relaxations of candidate slabs, 3 runs (at most 112 atoms): from 28 s (1 face) to 6.5 min (12 faces) on 16 vCPUs (AMD EPYC), summing to 8.6 min.", "r²SCAN+rVV10 relaxation in a fixed cell, 4 runs (cell with vacuum): from 19 s (28 atoms, 36 k-points, 5 steps) to 4.0 min (56 atoms, 18 k-points, 7 steps) on 16 vCPUs, summing to 8.8 min.", "r²SCAN+rVV10 single point, 8 runs: from 10 s (14 atoms, 8×8×8 k-mesh) to 3.5 min (56 atoms, 32 k-points, cell with vacuum) on 16 vCPUs, summing to 11 min.", "Together these used 7.7 vCPU-hours.", "These runs were for 4 cuts of its faces together."]}}